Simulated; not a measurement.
{"formula": "MgSnN2", "space_group": "I-42d", "property": "Mössbauer parameters", "of": {"nucleus": "119Sn"}, "method": {"name": "r²SCAN", "program": "dft", "known_error": "In our tests its isomer shifts missed 27 measured ones by 0.12 mm/s on average, and its splittings were typically a quarter off, and too large for tin(II)."}, "notes": ["The parameters are for atoms at rest. Velocities are for the γ ray of 23.87 keV. The splitting has the sign of eQVzz, for the excited level's tabulated quadrupole moment Q of −132 mb (Stone, IAEA, INDC(NDS)-0833, 2021).", "The isomer shift is against CaSnO₃ or SnO₂, from the density at the nucleus by a straight line that is fitted to the measured shifts of 27 sites. How well it ranks similar crystals hasn't been tested.", "Spin–orbit coupling is left out, which can move the gradients at and beside Sn. In our tests it moved some heavy elements' by next to nothing, and Bi's in Bi₂Se₃ by over half.", "The remaining notes are on the crystal's structure and ground state.", "The gap in r²SCAN is typically 20 to 30% too narrow, by our tests."], "structure": {"cell": {"a": 4.83, "c": 9.564}, "sites": [["Mg", "4a", 0, 0, 0], ["Sn", "4b", 0, 0, 0.5], ["N", "8d", 0.254, 0.25, 0.125]], "relaxed_in": "r²SCAN", "starting_structure": "a calculated one from the Open Quantum Materials Database"}, "values": {"sites": {"Sn": {"isomer_shift_mm_per_s": 0.93, "quadrupole_splitting_mm_per_s": 0.12, "Vzz_1e21_V_per_m2": -1.44, "asymmetry": 0, "Vzz_axis": "along c"}}}, "ground_state": {"method": "r²SCAN", "program": "dft", "energy_above_hull_meV_per_atom": 21, "magnetic_order": "none"}, "notes_on_the_results": {"notes": ["By Löwdin's projections, Sn's valence shell holds 1.00 s and 1.82 p electrons, of which the p orbital along the axis of Vzz holds 0.61 electrons, and the two across it 0.61 each on average. These counts move charge from anions to cations, so they compare only between sites with like neighbours, and to about 0.03 electron. In our tests an imbalance of under 0.2 electron followed the gradient poorly. In a few test crystals an s electron was worth about +3.6 mm/s of shift, and a p electron −0.4.", "The remaining notes are on the crystal's structure and ground state.", "The crystal lies 21 meV per atom above another structure of this formula, one from the Materials Project in space group Pna2_1."]}, "run_times": {"this_property": ["r²SCAN single point with electric field gradients (8 atoms, 400 k-points): 7 s on 4 vCPUs (AMD EPYC).", "r²SCAN single point (8 atoms, 400 k-points): 6 s on 4 vCPUs (AMD EPYC).", "Together these used 52 vCPU-seconds."]}}